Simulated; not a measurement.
{"defect": "interstitial O", "place": "7.1 Å into the amorphous HfSiO₄ from interface 2, the lower (001) face of Si under HfSiO₄", "stack": "HfSiO₄ on Si(001)", "series": ["interstitial O in a stack of HfSiO₄ on Si(001), by its depth at interface 2, the lower (001) face of Si under HfSiO₄"], "model": "The clean cell has 234 atoms and is 10.9 × 10.9 Å in the plane. It repeats 17 Å of Si and 16 Å of amorphous HfSiO₄, with no vacuum. The cell is a periodic stack of 17 Å of Si(001), at its own r²SCAN lattice in the plane, and 16 Å of amorphous HfSiO₄, of about 5.5 g/cm³. The channel's two faces have 24 Si–O and 4 Si–H bonds, and 2 Si–Si between their own atoms. The film has just enough oxygen to close every shell. The learned potentials NEP89 and PET-MAD melted the film and cooled it over about 160 ps, with restraints that kept the faces' chosen bonds, the layers and a small dipole, and kept it from crystallising. It was chosen from several such quenches for a clean gap and a weak field in the channel, in r²SCAN. r²SCAN made and undid 24 defects in it, to let it settle, and relaxed its atoms and its period. A real interface has many local structures, and this is only one model.", "method": "Plane-wave PAW DFT in our DFT code, with waves that fade out about a cutoff of 510 eV and end at 561, the one k-point (¼, ¼, ¼) and 0.01 eV of Gaussian smearing. The meta-GGA r²SCAN and the screened hybrid HSE06 each relaxed all the atoms, at a fixed lattice. The learned potential PET-MAD, which knows no charge, relaxed 74 starts near this site and proposed 24 forms. Rough neutral single points, and then the relaxed states' orbitals, suggested which charges could be stable with the Fermi level between about -1.6 and 2.7 eV on HSE06's scale below. No charge past ±4 was tried, nor past ±2 in a cell that differs from the clean one only by an O atom or an added H. r²SCAN relaxed the likeliest forms, and some that were built by rule, with the charge 0, −1 or −2. In each charge that it held, it also relaxed any new form among the lowest two that another learned potential found from those forms and 32 or more distortions. That search had two rounds, whose starts and forms are counted together, repeats included. The second had more and other distortions, and handed up to twice as many forms to r²SCAN. HSE06 relaxed the lowest of them and further starts, with the charge 0, −1 or −2. Each charge's lowest state was then solved again, in every functional, with a free spin and a search for lower electronic states. A charge counts only if it stays at the defect. Its periodic images are removed by this study's own solution of Komsa and Pasquarello's model, with a Gaussian charge and a fitted dipole between layers of calculated permittivity, lined up at the far atoms. As a check, HSE06 relaxed each state again in a cell of twice the area, without that search. A layer's band edges are calculated apart, in the same functional on a k-mesh, and lined up by the potential at its inner atoms. They are the bulk material's, and lack a thin layer's confinement, though a monolayer's are those of the lone sheet. A crystal's have r²SCAN's shift from spin–orbit coupling, which nothing else has, and a glass's lie in the tails of its bands. No energy has vibrations or temperature.", "known_errors": "Against 10 measured levels of dangling bonds at Si and SiC under SiO₂, HSE06 was 0.58 eV off on average (28% of the gap). That failed our check, as it did no better between like cases than predicting no change. On Si its +1/0 levels were on average 0.31 eV too low (28%), and its 0/−1 levels 0.13 eV too high (12%). On SiC those of a C adatom over a second-layer C, which may not be the measured centre, were 2.01 eV too high (62%). Against 46 measured levels of main-group defects in bulk crystals, placed in the middle of such stacks' channels, HSE06 gave a value for 43, and was 0.13 eV off on average (7% of the gap). That missed our marks, but beat predicting no change between like cases. Against 24 measured levels of transition metals placed likewise, HSE06 was 0.18 eV off on average (13% of the gap). That passed our check. Against 9 measured levels in insulators, which are less surely assigned, HSE06 gave a value for 7, and was 0.54 eV off on average (8% of the insulator's calculated gap), mostly too low. That missed our marks, but beat predicting no change between like cases. Against 36 measured valence offsets at insulators, HSE06 was 0.73 eV off on average (36% of their size), mostly too low. That missed our marks, but beat predicting no change between like cases. HSE06's isotropic hyperfine couplings were a median of 22% from 9 measured ones. That missed our marks, but beat predicting no change between like cases. A 4×4 k-mesh moved r²SCAN's formation energies of seven defects by up to 0.03 eV (about 1%) in a stack on Si that is 12 Å wide, and a Si vacancy's by 0.18 eV (about 5%) in one of 11 Å. The search for forms had one round unless the method says two, and it can miss a lower one, above all in a glass. After one round, a harder search put some charge over 0.1 eV lower in r²SCAN in 18 of 70 random defects, by 0.55 eV on average (19% of those formation energies) and up to 1.3. After two, a third round did so in 8 of 50 others, by 0.47 eV on average (23% of those formation energies) and up to 1.0. A state with fewer than two unpaired electrons had our DFT code's light search for lower electronic states, and its standard one lowered none of 180 such states. In 139 defects, VASP's r²SCAN levels on the same structures differed by 0.02 eV on average (0.8% of the first layer's HSE06 gap).", "notes": ["The defect may have further levels in its own layer's wider gap, since a charge whose orbital lies in the bands of Si can't be kept on it here.", "At a level outside the gap of Si, one of the two charges would in time give its carrier to those bands. It stays at the defect here, since this thin cell's gap is wider or its own atoms hold it."], "conventions": "Edges, levels and orbitals count from each functional's own valence edge of Si, where that layer comes nearest to the defect. A formation energy has the Fermi level there, and exchanges atoms with O₂ molecules. Atoms keep their numbers in the clean stack. The near atoms' places count from the defect's centre, with z across the layers. Each is at its periodic image nearest that, so a bond may cross the cell's edge. An IAO charge is an atom's charge in our DFT code's intrinsic atomic orbitals. A distortion includes any shift of whole layers against each other, which so small a cell can exaggerate.", "band_edges_eV": {"HSE06": {"Si": {"valence": 0.0, "conduction": 1.13}, "amorphous HfSiO₄": {"valence": -3.15, "conduction": 2.75}}, "HISS": {"Si": {"valence": 0.0, "conduction": 1.41}, "amorphous HfSiO₄": {"valence": -3.59, "conduction": 3.15}}, "TASK": {"Si": {"valence": 0.0, "conduction": 1.0}, "amorphous HfSiO₄": {"valence": -2.91, "conduction": 2.81}}, "r²SCAN": {"Si": {"valence": 0.0, "conduction": 0.76}, "amorphous HfSiO₄": {"valence": -2.61, "conduction": 2.14}}, "G₀W₀ from HSE06, in the bulk crystal, on HSE06's scale, with no like correction to the defect's levels": {"known_error": "G₀W₀'s edges aren't shown to be better than the hybrids'. It has no vertex terms or vibrations, its gap of Si is 1.41 eV, or 26% over the 1.12 measured at room temperature, and a start from r²SCAN made seven crystals' gaps 6 to 15% narrower.", "Si": {"valence": -0.55, "conduction": 0.86}}}, "lowest held charges as the Fermi level rises through the gap of Si": {"HSE06": ["−2"], "HISS": ["−2"], "TASK": ["−2"], "r²SCAN": ["−2"]}, "charge_transition_levels": [{"charges": "0/−2", "eV": {"HSE06": -1.46, "HISS": -1.38, "TASK": -2.16, "r²SCAN": -1.8}, "against Si": {"under the valence edge": ["HSE06", "HISS", "TASK", "r²SCAN"]}, "in_HSE06": {"both_charges_can_be_the_lowest": true, "mass_weighted_distortion_angstrom_root_u": 18.2, "note": "The two charges differ in their bonds, so the distortion and any relaxation energy include that rebonding, which may have a barrier.", "from the edges of Si, eV": {"over_valence": -1.46, "under_conduction": 2.58}, "from the edges of amorphous HfSiO₄, eV": {"over_valence": 1.7, "under_conduction": 4.2}, "eV in a cell of twice the area": -1.42}}], "charge_states": [{"charge": "0", "formation_energy_eV": {"HSE06": 1.52, "HISS": 1.53, "r²SCAN": 1.36}, "in_HSE06": {"net_spin_moment_mu_B": 0, "atoms": [{"atom": "O235", "bonds_angstrom": {"O164": 1.459, "Hf152": 2.036}, "bond_angles_degrees": [78.9], "iao_charge": -0.42}], "new_bonds_angstrom": {"Hf152–O212": 2.61, "Hf152–O235": 2.04, "O164–O235": 1.46}, "largest_move_of_a_host_atom_angstrom": {"within 5 Å": 0.39, "beyond": 0.1}, "localised_orbitals": [{"eV": -3.04, "spin": "both", "filling": 1.0, "share_on_the_near_atoms": 0.59, "largest_shares": {"O235": 0.34, "O164": 0.16, "O154": 0.09, "O165": 0.08}}], "included_correction_for_periodic_images_eV": 0.0, "near_atoms_angstrom": {"O235": [0.0, 0.0, 0.0], "O164": [-0.6, 1.17, -0.62], "Hf152": [1.31, 0.36, -1.51], "Si139": [-0.95, 2.34, 0.54], "O150": [2.47, -0.97, -0.68], "O194": [2.4, 0.28, 1.64], "Si146": [2.54, -1.14, 0.9], "O131": [0.17, 2.38, 1.71], "O221": [0.43, -0.87, -2.81], "O233": [1.55, -2.3, 1.37], "O189": [2.17, 2.16, -0.51], "O186": [-1.61, -2.14, -1.61], "O166": [-2.37, 2.14, 1.27], "Hf208": [2.3, 2.2, 1.52], "O161": [-2.33, -0.16, 2.73], "Si231": [-0.79, -1.87, -2.99], "O167": [-2.27, -2.42, 1.54]}}, "change of HSE06's formation energy in a cell of twice the area, eV": 0.0, "higher_forms_without_the_electronic_search": {"r²SCAN": [{"eV_higher": 0.06, "net_spin_moment_mu_B": 0, "new_bonds_angstrom": {"Hf152–O235": 2.04, "O164–O235": 1.49}}, {"eV_higher": 0.27, "net_spin_moment_mu_B": 0, "new_bonds_angstrom": {"Si139–O235": 1.67, "Hf152–O212": 2.33, "O164–O235": 1.42}, "broken_bonds_angstrom": {"Si139–O164": 2.42}}]}}, {"charge": "−2", "formation_energy_eV": {"HSE06": -1.39, "HISS": -1.22, "r²SCAN": -2.24}, "in_HSE06": {"net_spin_moment_mu_B": 0, "atoms": [{"atom": "O235", "bonds_angstrom": {"Si129": 1.6, "Hf198": 2.102}, "bond_angles_degrees": [119.7], "iao_charge": -0.9}, {"atom": "Si129", "bonds_angstrom": {"O167": 1.592, "O235": 1.6, "O163": 1.609, "O161": 1.709}, "bond_angles_degrees": [95.2, 103.3, 109.5, 109.8, 115.6, 122.1], "iao_charge": 1.74, "iao_charge_in_the_clean_stack": 1.73}, {"atom": "O229", "bonds_angstrom": {"Hf230": 1.9, "Hf224": 1.91}, "bond_angles_degrees": [145.4], "iao_charge": -0.7, "iao_charge_in_the_clean_stack": -0.83}], "new_bonds_angstrom": {"Si129–O235": 1.6, "Hf198–O235": 2.1}, "broken_bonds_angstrom": {"Si129–O229": 3.52}, "largest_move_of_a_host_atom_angstrom": {"within 5 Å": 1.22, "beyond": 0.5}, "included_correction_for_periodic_images_eV": 0.18, "near_atoms_angstrom": {"O164": [-0.35, 0.94, -0.37], "Hf152": [1.18, 0.47, -1.51], "Si139": [-0.9, 2.22, 0.45], "O150": [2.19, -0.94, -0.66], "O194": [2.25, 0.3, 1.58], "Si146": [2.51, -1.14, 0.89], "O221": [0.42, -0.85, -2.78], "O131": [0.12, 2.43, 1.73], "O235": [-3.04, -0.36, -0.45], "O189": [2.18, 2.21, -0.53], "O167": [-1.98, -2.18, 1.24], "O186": [-1.52, -2.32, -1.62], "O233": [1.66, -2.39, 1.41], "Si129": [-2.99, -0.97, 1.03], "O161": [-2.43, -0.06, 2.36], "O166": [-2.38, 2.24, 1.14], "Hf208": [2.21, 2.22, 1.51], "Si231": [-0.76, -1.91, -2.97], "Hf198": [-3.56, -1.6, -2.07], "O163": [-4.47, -1.41, 1.48], "Hf224": [5.03, -1.07, 3.04], "O229": [-4.41, -1.49, 4.21], "Hf230": [-3.4, -2.89, 5.01]}}, "change of HSE06's formation energy in a cell of twice the area, eV": 0.07, "higher_forms_without_the_electronic_search": {"r²SCAN": [{"eV_higher": 1.08, "net_spin_moment_mu_B": 0, "new_bonds_angstrom": {"Si129–O166": 1.84, "Si129–O235": 1.61, "Hf152–O212": 2.45, "Hf198–O235": 2.01}, "broken_bonds_angstrom": {"Si129–O161": 2.59, "Si129–O229": 3.81}}, {"eV_higher": 2.08, "net_spin_moment_mu_B": 0, "new_bonds_angstrom": {"Hf152–O212": 2.48, "Hf198–O235": 1.8}}]}}], "charges_tried_and_not_held": {"HSE06": {"−1": "a hole lay in the stack's own filled states, wholly or in part"}, "r²SCAN": {"−1": "a hole lay in the stack's own filled states, wholly or in part"}}, "agreement_of_the_functionals": {"formation_energies_of_one_sign": "2 of 2"}, "run_times": ["r²SCAN relaxation in our DFT code (234 atoms): 97 s on 16 vCPUs (AMD EPYC).", "search of the defect's forms with the learned potential PET-MAD, 2 runs (235 atoms): 324 to 386 s each on 16 vCPUs (AMD EPYC).", "r²SCAN single point with a search for lower states in our DFT code (234 atoms): 191 s on 16 vCPUs (AMD EPYC).", "r²SCAN rough single points on the proposed forms in our DFT code, 5 runs (235 atoms): 150 to 183 s each on 16 vCPUs (AMD EPYC 9755).", "r²SCAN relaxation in our DFT code, 17 runs (234 to 235 atoms): 12 to 19 s each on one H100.", "relaxations with a learned potential, and not DFT, 4 runs (235 atoms): 8 to 18 s each on one shared H100.", "r²SCAN single point with a search for lower states in our DFT code, 2 runs (235 atoms): 15 s each on one H100.", "HSE06 relaxation in our DFT code (234 atoms): 419 s on 16 vCPUs (AMD EPYC).", "HSE06 single point with a search for lower states in our DFT code (234 atoms): 46 s on one H200.", "HSE06 relaxation in our DFT code, 6 runs (235 to 469 atoms): 17 to 45 s each on one H100.", "HSE06 single point with a search for lower states in our DFT code, 2 runs (235 atoms): 48 s each on one H100.", "HISS single point with a search for lower states in our DFT code, 3 runs (234 to 235 atoms): 66 to 94 s each on one H100.", "TASK single point with a search for lower states in our DFT code, 2 runs (235 atoms): 15 to 16 s each on one H100.", "TASK single point with a search for lower states in our DFT code (234 atoms): 209 s on 16 vCPUs (AMD EPYC).", "HSE06 relaxation in our DFT code (468 atoms): 43 s on one H200."]}